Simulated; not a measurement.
{"formula": "Sr9Cu2Zn4O14", "space_group": "C2/m", "property": "Raman spectrum", "method": {"name": "harmonic modes at Γ, from force constants, Born charges and Raman tensors by perturbation theory in r²SCAN, with Placzek's formula for a powder's areas at 532 nm and 300 K, off resonance", "program": "The DFT code, with our own scripts for the modes, their symmetries and their areas", "known_error": "In our tests on 40 insulators, half of 110 measured Raman lines were met within 1.4%, and nine in ten within 7%; the line of largest area was the one that is measured strongest in 8 of 10 crystals (whose spectra we took from memory), and no efficiency was set against a measured one."}, "notes": ["Strongest means of largest area. Widths aren't calculated, and a narrow line may stand taller.", "Only a few kinds of bond are examined in naming a mode's motion, so it may also stretch others.", "The remaining notes are on the crystal's structure and ground state.", "r²SCAN binds monovalent Cu in oxides too weakly against divalent Cu and the metal, by about 0.1 eV for each Cu atom in our test against measurement. So it makes Cu₂O unstable against CuO and Cu, though the real one is stable.", "r²SCAN puts Cu's and Ag's filled d levels too high, so such a compound's gap is typically 0.8 to 1.5 eV too narrow, and can close."], "caution": "Some of these results are doubtful; see the notes after them.", "values": {"lines_allowed_by_symmetry": 42, "strongest_line_cm-1": 588, "strongest_line_percent_of_area": 13, "strongest_line_efficiency_1e-9_per_cm_per_sr": 24, "total_efficiency_1e-9_per_cm_per_sr": 180, "lines": [{"frequency_cm-1": 69, "symmetry": "Ag", "area_percent_of_strongest": 14, "kinetic_energy_and_motion": "Sr 52%, Zn 23%, O 20%"}, {"frequency_cm-1": 69, "symmetry": "Bg", "area_percent_of_strongest": 22, "kinetic_energy_and_motion": "Sr 58%, Zn 26%, O 16%"}, {"frequency_cm-1": 82, "symmetry": "Bg", "area_percent_of_strongest": 10, "kinetic_energy_and_motion": "Sr 63%, Zn 18%"}, {"frequency_cm-1": 85, "symmetry": "Ag", "area_percent_of_strongest": 21, "kinetic_energy_and_motion": "Sr 57%, Cu 20%, Zn 15%"}, {"frequency_cm-1": 91, "symmetry": "Ag", "area_percent_of_strongest": 16, "kinetic_energy_and_motion": "Sr 59%, Zn 23%"}, {"frequency_cm-1": 96, "symmetry": "Bg", "area_percent_of_strongest": 6, "kinetic_energy_and_motion": "Sr 78%"}, {"frequency_cm-1": 103, "symmetry": "Bg", "area_percent_of_strongest": 2, "kinetic_energy_and_motion": "Sr 77%"}, {"frequency_cm-1": 106, "symmetry": "Ag", "area_percent_of_strongest": 11, "kinetic_energy_and_motion": "Sr 55%, Zn 30%"}, {"frequency_cm-1": 120, "symmetry": "Ag", "area_percent_of_strongest": 15, "kinetic_energy_and_motion": "Sr 83%"}, {"frequency_cm-1": 129, "symmetry": "Bg", "area_percent_of_strongest": 7, "kinetic_energy_and_motion": "Sr 36%, Zn 31%, Cu 25%"}, {"frequency_cm-1": 130, "symmetry": "Ag", "area_percent_of_strongest": 16, "kinetic_energy_and_motion": "Cu 39%, Sr 36%, Zn 16%"}, {"frequency_cm-1": 135, "symmetry": "Bg", "area_percent_of_strongest": 2, "kinetic_energy_and_motion": "Sr 36%, Cu 30%, Zn 27%"}, {"frequency_cm-1": 141, "symmetry": "Ag", "area_percent_of_strongest": 6, "kinetic_energy_and_motion": "Zn 48%, Sr 38%"}, {"frequency_cm-1": 146, "symmetry": "Ag", "area_percent_of_strongest": 27, "kinetic_energy_and_motion": "Cu 39%, Sr 33%, O 19%"}, {"frequency_cm-1": 150, "symmetry": "Ag", "area_percent_of_strongest": 15, "kinetic_energy_and_motion": "Sr 51%, Zn 23%"}, {"frequency_cm-1": 151, "symmetry": "Bg", "area_percent_of_strongest": "<1", "kinetic_energy_and_motion": "Zn 50%, Sr 35%"}, {"frequency_cm-1": 159, "symmetry": "Ag", "area_percent_of_strongest": 8, "kinetic_energy_and_motion": "Sr 35%, Zn 34%, Cu 18%"}, {"frequency_cm-1": 173, "symmetry": "Ag", "area_percent_of_strongest": 20, "kinetic_energy_and_motion": "Sr 84%"}, {"frequency_cm-1": 182, "symmetry": "Ag", "area_percent_of_strongest": 68, "kinetic_energy_and_motion": "Sr 65%, Zn 25%"}, {"frequency_cm-1": 210, "symmetry": "Ag", "area_percent_of_strongest": 8, "kinetic_energy_and_motion": "Sr 66%, Zn 23%"}, {"frequency_cm-1": 232, "symmetry": "Ag", "area_percent_of_strongest": 23, "kinetic_energy_and_motion": "Sr 40%, Zn 39%, O 21%"}, {"frequency_cm-1": 237, "symmetry": "Bg", "area_percent_of_strongest": 7, "kinetic_energy_and_motion": "O 95%"}, {"frequency_cm-1": 249, "symmetry": "Ag", "area_percent_of_strongest": 17, "kinetic_energy_and_motion": "O 75%"}, {"frequency_cm-1": 250, "symmetry": "Bg", "area_percent_of_strongest": 4, "kinetic_energy_and_motion": "O 90%"}, {"frequency_cm-1": 253, "symmetry": "Ag", "area_percent_of_strongest": 5, "kinetic_energy_and_motion": "O 86%"}, {"frequency_cm-1": 265, "symmetry": "Ag", "area_percent_of_strongest": 6, "kinetic_energy_and_motion": "O 83%"}, {"frequency_cm-1": 269, "symmetry": "Bg", "area_percent_of_strongest": "<1", "kinetic_energy_and_motion": "O 95%"}, {"frequency_cm-1": 275, "symmetry": "Bg", "area_percent_of_strongest": 1, "kinetic_energy_and_motion": "O 95%"}, {"frequency_cm-1": 297, "symmetry": "Bg", "area_percent_of_strongest": 2, "kinetic_energy_and_motion": "O 92%"}, {"frequency_cm-1": 301, "symmetry": "Ag", "area_percent_of_strongest": 14, "kinetic_energy_and_motion": "O 87%"}, {"frequency_cm-1": 328, "symmetry": "Ag", "area_percent_of_strongest": 2, "kinetic_energy_and_motion": "O 87%"}, {"frequency_cm-1": 344, "symmetry": "Ag", "area_percent_of_strongest": 7, "kinetic_energy_and_motion": "O 92%"}, {"frequency_cm-1": 388, "symmetry": "Ag", "area_percent_of_strongest": 40, "kinetic_energy_and_motion": "O 87%"}, {"frequency_cm-1": 413, "symmetry": "Ag", "area_percent_of_strongest": 32, "kinetic_energy_and_motion": "O 94%"}, {"frequency_cm-1": 426, "symmetry": "Ag", "area_percent_of_strongest": 22, "kinetic_energy_and_motion": "O 95%"}, {"frequency_cm-1": 448, "symmetry": "Bg", "area_percent_of_strongest": 19, "kinetic_energy_and_motion": "O 87%"}, {"frequency_cm-1": 453, "symmetry": "Ag", "area_percent_of_strongest": 66, "kinetic_energy_and_motion": "O 91%"}, {"frequency_cm-1": 499, "symmetry": "Ag", "area_percent_of_strongest": 36, "kinetic_energy_and_motion": "O 97%"}, {"frequency_cm-1": 540, "symmetry": "Bg", "area_percent_of_strongest": 6, "kinetic_energy_and_motion": "O 86%"}, {"frequency_cm-1": 588, "symmetry": "Ag", "area_percent_of_strongest": 100, "kinetic_energy_and_motion": "O 98%; stretches Cu–O"}, {"frequency_cm-1": 627, "symmetry": "Ag", "area_percent_of_strongest": 8, "kinetic_energy_and_motion": "O 92%"}, {"frequency_cm-1": 659, "symmetry": "Ag", "area_percent_of_strongest": 43, "kinetic_energy_and_motion": "O 77%, Cu 22%; stretches Cu–O"}], "optical_modes_by_where_symmetry_allows_them": {"Raman": "28Ag + 14Bg", "infrared": "14Au + 28Bu"}, "mean_electronic_permittivity": 3.92}, "structure": {"cell": {"a": 22.109, "b": 3.614, "c": 11.298, "beta": 98.62}, "sites": [["Sr", "2a", 0, 0, 0], ["Sr", "4i", 0.0096, 0, 0.3087], ["Sr", "4i", 0.1866, 0, 0.3977], ["Sr", "4i", 0.1862, 0, 0.7251], ["Sr", "4i", 0.1934, 0, 0.0703], ["Cu", "4i", 0.3933, 0, 0.1238], ["Zn", "4i", 0.3899, 0, 0.7972], ["Zn", "4i", 0.3975, 0, 0.4616], ["O", "4i", 0.0811, 0, 0.5906], ["O", "4i", 0.0936, 0, 0.1437], ["O", "4i", 0.2974, 0, 0.7689], ["O", "4i", 0.3033, 0, 0.4297], ["O", "4i", 0.3095, 0, 0.0986], ["O", "4i", 0.4114, 0, 0.6355], ["O", "4i", 0.4748, 0, 0.1497]], "relaxed_in": "r²SCAN", "starting_structure": "a measured one from the Crystallography Open Database"}, "ground_state": {"method": "r²SCAN", "program": "dft", "energy_above_hull_meV_per_atom": 2, "magnetic_order": "none"}, "notes_on_the_results": {"notes": ["The line at 182 cm⁻¹ is 68% as strong as the strongest, so the calculation's error could make them change places.", "In the vibration at 588 cm⁻¹, with the largest move of an atom taken as 0.1 Å, the first-order changes of length include +0.05 to +0.11 Å for Cu–O (1.78 to 1.83 Å long, and changing most at 1.83), −0.02 to +0.02 Å for Zn–O (1.94 to 2.06 Å long, and changing most at 1.94) and −0.10 to +0.01 Å for Sr–O (2.43 to 2.82 Å long, and changing most at 2.54).", "For the three strongest lines, the sites with at least 15% of the kinetic energy are: O5 (73%) and O7 (22%) in the Ag line at 588 cm⁻¹; Sr5 (35%), Zn2 (25%) and Sr2 (17%) in the Ag line at 182 cm⁻¹; O4 (56%) in the Ag line at 453 cm⁻¹. An element's sites are numbered in the structure's order.", "With a least direct gap of only 2.34 eV in r²SCAN, the Raman strengths are rough, and in our test a gap of 1.2 eV gave ZnO the wrong strongest line. They grow fast as a gap narrows, so any error in the gap shows in them, and a laser of 2.33 eV that is near the real gap, or above it, gives other strengths, by resonance.", "A separate calculation of its harmonic spectrum, by frozen waves, found no imaginary mode at its own wavevectors."]}, "run_times": {"this_property": ["r²SCAN DFPT Γ-point phonons, permittivity and Born charges with their ground state (29 atoms, 40 k-points, further k-points of its own for the field's response): 3.1 min on 16 vCPUs (AMD EPYC).", "r²SCAN DFPT Raman tensors and χ⁽²⁾ with their ground state (29 atoms, 98 k-points, 192-point k-mesh for the density and further k-points of its own for the field's response): 8.6 min on 16 vCPUs (Intel Xeon).", "Together these used 3.1 vCPU-hours."]}}